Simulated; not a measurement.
{"formula": "Rb3Nb2AsSe11", "space_group": "Cc", "property": "relaxed structure and ground state", "method": {"name": "LAK", "program": "VASP 6.6.1", "in_general": "The crystal is relaxed with density functional theory in VASP, a plane-wave PAW code, using LAK, a meta-GGA functional, with spin. DFT starts from a learned potential's guess (PET-MAD or PET-OMat) where that lies near the starting structure, and from the starting structure too where the guess goes far. A few collinear magnetic orders are tried wherever a moment survives, and the relaxation keeps the starting symmetry unless such an order lowers it. All this is at 0 K, for perfectly ordered crystals, without zero-point energy, spin–orbit coupling, a Hubbard U or long-range dispersion forces. VASP gives the energies, forces and stresses, and our own optimiser moves the atoms and the cell, with the stress corrected for the finite cutoff."}, "values": {"volume_Å3_per_atom": 31.19, "density_g_per_cm3": 4.34, "formation_energy_eV_per_atom": -0.855, "band_gap_eV": 1.66, "least_direct_gap_eV": 1.72, "magnetic_order": "none"}, "structure": {"cell": {"a": 15.461, "b": 13.585, "c": 10.262, "beta": 100.25}, "sites": [["Rb", "4a", 0, 0.066, 0], ["Rb", "4a", 0.1154, 0.4184, 0.7575], ["Rb", "4a", 0.2497, 0.0775, 0.6725], ["Nb", "4a", 0.1993, 0.227, 0.2755], ["Nb", "4a", 0.3872, 0.2926, 0.0934], ["As", "4a", 0.4647, 0.1519, 0.8294], ["Se", "4a", 0.0344, 0.1676, 0.6813], ["Se", "4a", 0.0913, 0.3033, 0.0752], ["Se", "4a", 0.1189, 0.3463, 0.4269], ["Se", "4a", 0.1321, 0.0809, 0.3331], ["Se", "4a", 0.2043, 0.2013, 0.0208], ["Se", "4a", 0.3011, 0.4555, 0.0242], ["Se", "4a", 0.3063, 0.4044, 0.2436], ["Se", "4a", 0.3283, 0.2525, 0.48], ["Se", "4a", 0.3668, 0.1634, 0.3009], ["Se", "4a", 0.3982, 0.311, 0.838], ["Se", "4a", 0.4034, 0.0996, 0.0214]], "relaxed_in": "LAK", "starting_structure": "a measured one from the Crystallography Open Database", "before_relaxation": {"space_group": "Cc", "cell": {"a": 15.111, "b": 13.242, "c": 10.041, "beta": 99.77}, "sites": [["Rb", "4a", 0, 0.0679, 0], ["Rb", "4a", 0.1149, 0.4234, 0.7541], ["Rb", "4a", 0.2502, 0.0785, 0.6734], ["Nb", "4a", 0.2013, 0.2259, 0.2726], ["Nb", "4a", 0.3851, 0.2929, 0.0881], ["As", "4a", 0.4683, 0.157, 0.822], ["Se", "4a", 0.0344, 0.1689, 0.6731], ["Se", "4a", 0.0906, 0.3072, 0.0764], ["Se", "4a", 0.1208, 0.3407, 0.4305], ["Se", "4a", 0.131, 0.0796, 0.3308], ["Se", "4a", 0.2054, 0.2043, 0.0143], ["Se", "4a", 0.2986, 0.4602, 0.025], ["Se", "4a", 0.3064, 0.4039, 0.2467], ["Se", "4a", 0.3319, 0.2492, 0.4788], ["Se", "4a", 0.3697, 0.1599, 0.2932], ["Se", "4a", 0.3976, 0.3171, 0.8299], ["Se", "4a", 0.4001, 0.0993, 0.0108]]}}, "measured": ["Measured at an unlisted temperature: a = 15.111 Å, b = 13.242 Å, c = 10.041 Å and β = 99.77° (Do and Kanatzidis, Journal of Alloys and Compounds 381, 41, 2004; COD 1536471). The relaxed volume is 7.1% larger. In the measured cell, the relaxed fractional coordinates put every atom within 0.11 Å of its measured place."], "notes_on_the_results": {"notes": ["Relaxed Rb₃Nb₂AsSe₁₁: space group Cc, 34 atoms in the primitive cell, 31.19 Å³ per atom, 4.34 g/cm³", "Neighbours: Rb1 has 10 Se at 3.47 to 4.04 Å [1 more Se at 4.39 Å]. Rb2 has 10 Se at 3.54 to 4.21 Å and 1 As at 4.08 Å [1 more Se at 4.40 Å]. Rb3 has 10 Se at 3.42 to 4.12 Å and 1 As at 3.57 Å [2 more Se at 4.65 to 4.69 Å]. Nb1 has 7 Se at 2.36 to 2.97 Å [distorted NbSe₇ pentagonal bipyramid]. Nb2 has 7 Se at 2.36 to 3.06 Å [distorted NbSe₇ pentagonal bipyramid]. As has 3 Se (1 at 2.40, 1 at 2.42 and 1 at 2.44 Å) and 2 Rb at 3.57 and 4.08 Å. Se1 and Se4 have 1 Nb at 2.36 Å and 4 Rb at 3.42 to 3.67 Å. Se2 has 1 Se at 2.37 Å, 1 Nb at 2.62 Å (Se–Se–Nb 64°) and 3 Rb (1 at 3.55, 1 at 3.69 and 1 at 4.21 Å). Se3 has 1 As at 2.42 Å, 1 Nb at 2.70 Å (As–Se–Nb 107°) and 2 Rb at 3.54 and 3.63 Å. Se5 has 1 Se at 2.37 Å, 2 Nb at 2.65 and 3.06 Å and 4 Rb (1 at 3.63 and 3 at 4.07 to 4.12 Å). Se6 and Se8 have 1 Se at 2.34 to 2.36 Å, 1 Nb at 2.61 to 2.65 Å (Se–Se–Nb 64 to 65°) and 2 Rb at 3.45 to 3.63 Å. Se7 has 1 Se at 2.34 Å, 2 Nb at 2.63 and 2.97 Å and 2 Rb at 3.64 and 3.83 Å. Se9 has 1 Se at 2.36 Å, 2 Nb at 2.70 and 2.82 Å and 2 Rb at 3.86 and 4.10 Å. Se10 has 1 As at 2.40 Å, 1 Nb at 2.67 Å (As–Se–Nb 93°) and 2 Rb at 4.04 and 4.10 Å. Se11 has 1 As at 2.44 Å, 1 Nb at 2.75 Å (As–Se–Nb 90°) and 3 Rb (1 at 3.72, 1 at 3.89 and 1 at 3.94 Å). The shortest Nb–Nb distance is 3.83 Å.", "Formation energy: −0.855 eV per atom, from bcc Rb (space group Im-3m), bcc Nb (space group Im-3m), grey As (space group R-3m) and trigonal Se (space group P3_121).", "Magnetism: no moments survive from a start with parallel spins.", "Band gap (LAK): 1.66 eV, indirect, from Γ to a point near k = (0.82, 0, −0.56). The least direct gap is 1.72 eV, at a point near k = (0.68, 0.07, −0.57). Here k is in the reciprocal axes of the conventional cell."]}, "run_times": {"this_calculation": ["The learned potential PET-MAD, first guess at the structure, which DFT may not use (34 atoms): 11 s on 4 vCPUs (AMD EPYC).", "VASP, LAK single point, 2 runs (34 atoms): 4.9 min (9 k-points, spin-polarised, light settings) and 10 min (24 k-points) on 16 vCPUs (Intel Xeon).", "The learned potential PET-OMat, finite-difference Hessian to precondition DFT's relaxation (34 atoms): 16 s on 4 vCPUs (Intel Xeon).", "VASP, LAK relaxation (34 atoms, 9 k-points, 5 steps): 16 min on 16 vCPUs (Intel Xeon).", "VASP, LAK single point with band energies (34 atoms, 12 k-points, bands at 122 k-points): 93 min on 16 vCPUs (AMD EPYC).", "Together these used 33 vCPU-hours."]}}